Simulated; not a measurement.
{"property": "XPS core-level shifts at a defect", "host": "zinc-blende CdTe", "formula": "CdTe", "space_group": "F-43m", "defect": "In on a site of Cd next to an interstitial H", "symbol": "In_Cd–H_i(0)", "charge": 0, "series": ["Core-level shifts of In in zinc-blende CdTe", "Core-level shifts of the host's atoms around a guest on a site of Cd next to an interstitial H in zinc-blende CdTe"], "method": "Every value is calculated by DFT, and not measured, in the plane-wave PAW program VASP 6.6.1. The cell has 216 sites, on a lattice from r²SCAN in our DFT code, with one mean-value k-point, a cutoff of 320 eV and the PAW files Cd, H, In_d and Te_GW. The start is the lowest state of this charge in an earlier search of many sites, shapes and spins, in r²SCAN and HSE06. Its relaxation is in the meta-GGA r²SCAN, as a closed shell. That state's bonds, charges and core levels are used to choose at most three atoms, within 5.5 Å of the defect. On that structure, r²SCAN, the screened hybrid HSE06 and the GGA PBEsol give each one's binding energy as the difference of two total energies (ΔSCF), without and with a whole core hole. Its electron leaves the cell, the valence electrons relax, and the atoms and the other core electrons are held. The hole has no spin, and there is no spin–orbit coupling. Such an energy holds a constant of the PAW file, so only its shift is given, from a reference in the same supercell. Our own code aligns each cell with the perfect one by its far atoms' core levels, and takes out the potential of a charged defect's images, as Kumagai and Oba's point charges (Phys. Rev. B 89, 195205) in the crystal's calculated static permittivity. Bader charges are from critic2, with the smooth valence density summed in the whole density's basins, so they can differ from all-electron ones. The warm-ups start from neutral atoms' density, which in a charged cell draws a harmless warning from VASP's mixer (BRMIX).", "definitions": "A positive shift is to a higher binding energy. It's that between two peaks of one sample, with one Fermi level, in the limit of few defects. A defect that moves the Fermi level also moves all the peaks together, which isn't counted. A charged defect's own potential is counted, with no screening by free carriers or by a nearby defect of the other sign. The initial-state part is from the Kohn–Sham core level in the ground state, and the screening part is the rest, which is negative where the electrons screen the hole better than at the reference. The final state is the one that an SCF with a closed shell reached, and there are no satellites, widths or intensities. Few atoms lie beside a dilute defect, so a shift doesn't show that its peak could be seen. A small v is a vacancy.", "lab_check": "This method missed its lab check, whose mark was a mean miss of 25%. On 36 shifts of a host's atom with one or two known bonds changed, r²SCAN's mean miss was 0.63 eV, or 56% of the measured shifts' mean size (59% in HSE06 and 52% in PBEsol). Of the 34 that were measured at 0.3 eV or more, it gave 33 the right sign and 1 almost no shift, but it gave the smaller shift of Si–H in silicon the wrong sign. All are lines of O, C, Si, Ge or As, so no metal's line was checked, and none was measured at a lone defect in a bulk crystal. They are of the same bond at a surface, at an interface or in a film, where its strain, screening and charge differ. Our shift was too large in 13 of the 14 where our defect was charged (mostly O–H), and too small in 15 of the 22 where it was neutral. On 6 shifts between two forms of a guest, mostly in heavily doped or implanted samples, r²SCAN's mean miss was 2.55 eV (89%), with every sign right. Most of that miss is from two shifts in SiO₂ between forms of opposite charge, which it made about 2.5 times too large.", "known_error": "In our tests in r²SCAN, a cell about twice as large moved 35 shifts at 16 charged defects by a mean 0.02 eV (1.5% of their mean size) and at most 0.08, and 12 shifts at 6 neutral ones by a mean 0.04 eV (6%) and at most 0.15, at a deep defect in silicon. A cutoff of 600 eV with harder PAW files for the light elements moved 20 shifts by a mean 0.01 eV (0.7%). Like atoms' core levels in the perfect cells differ by up to 0.04 eV, and mostly by under 0.01, so a shift of under 0.1 eV means little. Searching 61 defects again, with three times the random moves, found a lower state at 7 of their 183 stable charges (4%).", "notes": ["H has no core level."], "lines": [{"line": "In 3d", "atom": "In2", "which": "the defect's own In", "neighbours_in_r²SCAN": "1 H at 1.78 Å and 4 Te at 2.83 to 3.57 Å", "Bader_charge_in_r²SCAN_e": 0.91, "against": "the line of In_Cd(+1) in the same crystal", "shift_eV": {"r²SCAN": -0.81, "HSE06": -0.82, "PBEsol": -0.76}, "agreement_between_methods": "The three methods agree on the sign. They span 0.06 eV, or 8% of their mean size.", "parts_in_r²SCAN_eV": {"initial_state": -0.83, "screening": 0.02}, "alignment_and_images_included_in_r²SCAN_eV": -0.19, "reference_sites_in_r²SCAN": [{"neighbours": "4 Te at 2.83 Å", "Bader_charge_e": 0.83}]}, {"line": "Te 3d", "atom": "Te5", "which": "the Te whose bonds the defect changes most, or one of several such, which is on or near a site of its own, 2.8 Å from the nearest part of the defect", "neighbours_in_r²SCAN": "1 In at 2.83 Å and 3 Cd at 2.86 to 2.87 Å", "Bader_charge_in_r²SCAN_e": -0.6, "against": "the line of Te in the perfect crystal", "shift_eV": {"r²SCAN": 0.09, "HSE06": 0.1, "PBEsol": 0.06}, "agreement_between_methods": "The three methods agree that it's within 0.1 eV of zero. They span 0.04 eV.", "parts_in_r²SCAN_eV": {"initial_state": 0.13, "screening": -0.04}, "alignment_and_images_included_in_r²SCAN_eV": 0.02, "reference_sites_in_r²SCAN": [{"neighbours": "4 Cd at 2.84 Å", "Bader_charge_e": -0.6}]}, {"line": "Te 3d", "atom": "Te3", "which": "of the Te at and around the defect, the one with the largest initial-state shift, which is on or near a site of its own, 2.5 Å from the nearest part of the defect", "neighbours_in_r²SCAN": "3 Cd at 2.81 Å and 1 In at 3.57 Å", "Bader_charge_in_r²SCAN_e": -0.59, "against": "the line of Te in the perfect crystal", "shift_eV": {"r²SCAN": -0.28, "HSE06": -0.3, "PBEsol": -0.26}, "agreement_between_methods": "The three methods agree on the sign. They span 0.04 eV, or 14% of their mean size.", "parts_in_r²SCAN_eV": {"initial_state": -0.25, "screening": -0.03}, "alignment_and_images_included_in_r²SCAN_eV": 0.02, "reference_sites_in_r²SCAN": [{"neighbours": "4 Cd at 2.84 Å", "Bader_charge_e": -0.6}]}], "structure_in_r²SCAN": {"shape": "One H lies between the sites, with 1 In at 1.78 Å, 3 Cd at 2.84 to 2.85 Å and 3 Te at 3.29 Å. One In lies between the sites, with 1 H at 1.78 Å and 4 Te at 2.83 to 3.57 Å. A 4-fold site of Cd is empty, 2.84 Å from the H and 1.06 Å from the In. Those two atoms are 1.78 Å apart.", "largest_force_eV_per_Å": 0.02, "triplet_above_the_closed_shell_at_this_structure_and_k_point_eV": 1.67, "nearest_and_most_shifted_atoms": {"columns": "atom, x, y and z (Å from the defect's middle), Bader charge (e), and initial-state shift (eV; Cd 3d, In 3d and Te 3d) from its own site in the perfect crystal, or for one of the defect's own atoms from its reference", "rows": ["H1 -0.888 0.890 0.888 -0.41 –", "In2 0.137 -0.138 -0.137 +0.91 -0.83", "Te3 2.197 -2.197 -2.198 -0.59 -0.25", "Te4 -0.931 0.931 -2.528 -0.60 +0.13", "Te5 -0.933 -2.527 0.934 -0.60 +0.13", "Te6 2.527 0.932 0.935 -0.60 +0.13", "Cd7 -2.530 2.530 -0.753 +0.62 -0.03", "Cd8 0.753 2.531 2.534 +0.62 -0.03", "Cd9 -2.533 -0.756 2.535 +0.62 -0.03", "Te10 -0.880 4.178 0.882 -0.58 -0.01", "Te11 -4.178 0.879 0.882 -0.58 -0.01", "Te12 -0.881 0.879 4.181 -0.58 -0.01", "Cd13 3.933 -3.934 -0.837 +0.59 -0.08", "Cd14 0.837 -3.934 -3.934 +0.59 -0.08", "Cd15 3.934 -0.836 -3.935 +0.59 -0.08", "Cd16 0.827 -4.096 2.558 +0.60 +0.05", "Cd17 -2.558 -0.827 -4.098 +0.60 +0.05"]}, "references": {"In_Cd(+1)": "One In lies on a 4-fold site of Cd, with 4 Te at 2.83 Å."}, "primitive_cell_Å": ["3.2787 -3.2787 0.0000", "-3.2787 0.0000 -3.2787", "3.2787 3.2787 0.0000"], "supercell_matrix": [[-3, -6, -3], [-3, 0, 3], [-3, 0, -3]], "nearest_image_Å": 19.7}, "run_times": ["r²SCAN relaxation in VASP, with core levels and a triplet's single point, 2 runs (216 to 217 atoms): 1,960 to 3,737 s each on 16 vCPUs (AMD EPYC, Intel Xeon).", "r²SCAN relaxation of the perfect cell in VASP, with core levels (216 atoms): 1,719 s on 16 vCPUs (AMD EPYC).", "r²SCAN single point in VASP, and its Bader charges in critic2, 3 runs (216 to 217 atoms): 1,345 to 2,111 s each on 16 vCPUs (AMD EPYC, Intel Xeon).", "r²SCAN single points without a core hole and with each, in VASP, from a semilocal warm-up, 3 runs (216 to 217 atoms): 2,704 to 5,395 s each on 16 vCPUs (Intel Xeon).", "HSE06 single point without a core hole, in VASP, from a semilocal warm-up, 3 runs (216 to 217 atoms): 5,432 to 5,639 s each on 16 vCPUs (AMD EPYC, Intel Xeon).", "HSE06 single point with a core hole, in VASP, from a semilocal warm-up, 5 runs (216 to 217 atoms): 4,794 to 6,364 s each on 16 vCPUs (AMD EPYC, Intel Xeon).", "PBEsol single points without a core hole and with each, in VASP, from a semilocal warm-up, 3 runs (216 to 217 atoms): 1,020 to 5,966 s each on 16 vCPUs (AMD EPYC, Intel Xeon).", "PBEsol single point without a core hole, in VASP, from a semilocal warm-up (216 atoms): 646 s on 16 vCPUs (Intel Xeon)."]}